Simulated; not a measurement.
{"formula": "GaAs", "space_group": "F-43m", "property": "the optical frequencies, with the atoms that move in each", "method": {"name": "lattice dynamics at Γ, starting from the crystal as relaxed in vdW-DF-cx", "program": "VASP 6.6.1", "run_in": "vdW-DF-cx", "as_run": ["VASP calculated the vibrations at Γ from displacements in vdW-DF-cx, for the relaxed crystal."], "in_general": "The harmonic frequencies at the zone centre of the primitive cell are calculated in the ground state's own method and magnetic order, for a metal or an insulator. They leave out the longitudinal shift, anharmonicity and the rest of the zone, so they can't show that a crystal is stable. Against 15 or more crystals' measurements, r²SCAN's and HSE06's highest frequency was typically 2 or 3% off, more if soft. Our DFT code gives the force constants, or VASP the forces on displaced atoms, from which our own scripts take them. The scripts impose the crystal's symmetry and the acoustic sum rule, and find the modes."}, "notes": ["VASP calculated the vibrations at Γ from displacements in vdW-DF-cx, for the relaxed crystal."], "values": {"lowest_optical_vibration_at_Γ_in_cm⁻¹": 261, "highest_vibration_at_Γ_without_the_longitudinal_shift_in_cm⁻¹": 261}, "structure": {"cell": {"a": 5.673}, "sites": [["Ga", "4a", 0, 0, 0], ["As", "4c", 0.25, 0.25, 0.25]], "relaxed_in": "vdW-DF-cx", "starting_structure": "a measured one from the Crystallography Open Database"}, "notes_on_the_results": {"notes": ["Optical vibrations at Γ in cm⁻¹: 261 (×3). Its kinetic energy is 52% Ga and 48% As. In a polar crystal these are the transverse frequencies.", "Each element's frequency in cm⁻¹, if one of its atoms moved in every primitive cell, all in step, with the other atoms held, as a root mean square over sites and directions: Ga 188 and As 181. The root mean square of all the frequencies at Γ, with the three acoustic ones as zero, is 184 cm⁻¹."]}, "run_times": {"this_calculation": ["VASP, vdW-DF-cx forces in one displaced cell for Γ phonons, 2 runs (2 atoms, 9×9×9 k-mesh): 59 to 60 s each on 16 vCPUs (Intel Xeon)."]}}